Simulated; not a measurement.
{"formula": "C14H10CuN2O11Sr", "space_group": "P-1", "property": "refractive index and optical absorption", "method": {"name": "r²SCAN+rVV10 by independent particles, moved to HSE06's gap, without excitons, local fields, phonons or spin–orbit coupling", "program": "dft", "known_error": "We have no test on magnets, and in our tests on 54 other crystals with direct gaps over 1.2 eV, it missed the refractive index measured below the gap by 3% on average."}, "notes": ["In a magnet one shift for all transitions is crude, and those within an ion's own shell, which colour many such crystals, are missing. Local fields, which are strong in a molecule or a molecular ion, would lower the index most along its bonds, and can halve the birefringence, though they hardly changed a carbonate's.", "The onsets share the error of HSE06's gap. In our tests on nine magnetic oxides of copper, HSE06's gap was always wider than the measured one, by 1.4 eV on average.", "Coordinates of k are in the reciprocal axes of the conventional cell.", "The remaining notes are on the crystal's structure and ground state.", "r²SCAN binds monovalent Cu in oxides too weakly against divalent Cu and the metal, by about 0.1 eV for each Cu atom in our test against measurement. So it makes Cu₂O unstable against CuO and Cu, though the real one is stable.", "Without a U, the gap in r²SCAN+rVV10 of a compound with moments on an open d shell can be several times too narrow.", "r²SCAN+rVV10 can choose the wrong magnetic order, or give one to a crystal that really has none."], "caution": "Some of these results are doubtful; see the notes after them.", "structure": {"cell": {"a": 9.048, "b": 9.585, "c": 10.177, "alpha": 107.39, "beta": 91.42, "gamma": 116.31}, "sites": [["Sr", "2i", 0.0841, 0.3993, 0.1186], ["Cu", "2i", 0.3298, 0.1754, 0.8084], ["C", "2i", 0.0149, 0.7606, 0.1934], ["C", "2i", 0.086, 0.7819, 0.4426], ["C", "2i", 0.0923, 0.8588, 0.3448], ["C", "2i", 0.1493, 0.8263, 0.7034], ["C", "2i", 0.1532, 0.8831, 0.5811], ["C", "2i", 0.1643, 0.0302, 0.3874], ["C", "2i", 0.2291, 0.123, 0.5278], ["C", "2i", 0.2945, 0.3022, 0.5901], ["C", "2i", 0.2964, 0.3968, 0.5095], ["C", "2i", 0.3525, 0.5652, 0.5743], ["C", "2i", 0.3633, 0.6736, 0.4886], ["C", "2i", 0.3937, 0.5282, 0.7937], ["C", "2i", 0.4033, 0.6316, 0.7189], ["C", "2i", 0.441, 0.5993, 0.9509], ["O", "2i", 0.0018, 0.3835, 0.8554], ["O", "2i", 0.0299, 0.1716, 0.8765], ["O", "2i", 0.0719, 0.6767, 0.6864], ["O", "2i", 0.156, 0.1708, 0.1443], ["O", "2i", 0.225, 0.944, 0.8214], ["O", "2i", 0.2431, 0.7721, 0.9836], ["O", "2i", 0.3018, 0.6017, 0.3587], ["O", "2i", 0.352, 0.5281, 0.0242], ["O", "2i", 0.4206, 0.2648, 0.0027], ["O", "2i", 0.4355, 0.8265, 0.5516], ["O", "2i", 0.4327, 0.8541, 0.248], ["N", "2i", 0.2228, 0.0474, 0.6194], ["N", "2i", 0.3416, 0.3658, 0.7312], ["H", "2i", 0.029, 0.6484, 0.4135], ["H", "2i", 0.0819, 0.052, 0.1188], ["H", "2i", 0.1684, 0.0898, 0.3118], ["H", "2i", 0.2481, 0.1833, 0.0927], ["H", "2i", 0.2553, 0.3411, 0.3969], ["H", "2i", 0.2745, 0.8648, 0.9504], ["H", "2i", 0.3101, 0.8119, 0.0762], ["H", "2i", 0.3813, 0.7715, 0.2944], ["H", "2i", 0.4473, 0.7623, 0.7744], ["H", "2i", 0.4712, 0.9621, 0.3214]], "relaxed_in": "r²SCAN+rVV10", "starting_structure": "a measured one from the Crystallography Open Database"}, "values": {"refractive_index_at_long_wavelengths": 1.8, "electronic_permittivity": 3.24, "refractive_index_at_589_nm": 1.85, "refractive_index_at_589_nm_by_polarisation": {"at 12° from a": 1.56, "at 13° from c": 1.92, "nearly perpendicular to the ac plane": 2.03}, "birefringence_at_long_wavelengths": 0.413, "birefringence_at_589_nm": 0.468, "abbe_number": 22, "onset_of_direct_absorption_at_1_per_μm_eV": 3.53, "onset_above_band_gap_eV": 0.16, "onset_of_direct_absorption_at_10_per_μm_eV": 4.38, "direct_absorption_at_589_nm_per_μm": 0, "efficiency_of_an_ideal_solar_cell_0.5_μm_thick_by_direct_absorption_percent": 0.4}, "ground_state": {"method": "r²SCAN+rVV10", "program": "dft", "energy_above_hull_meV_per_atom": 158, "magnetic_order": "antiferromagnetic"}, "notes_on_the_results": {"notes": ["Every transition is moved up by 1.65 eV, which makes the least direct gap 3.53 eV, as in HSE06. The band gap in HSE06 is 3.37 eV, and without phonons nothing is absorbed between the two.", "The transition across r²SCAN+rVV10's least direct gap, at the zone-boundary point k = (0, 0, 0.5), is forbidden or nearly so: its Kane energy 2|p|²/m is under 0.01 eV. The first transition at that point whose mean Kane energy is 1 eV or more lies 2.21 eV higher.", "Some polarisation reaches 1 per μm at 3.53 eV, but from 3.64 to 3.88 eV none does, and only at 4.08 eV do they all. The first polarisation lies at 47° from b and the last at 36° from c, 80° apart. In between, the strongest absorption falls back to 0.00 per μm, at 3.75 eV.", "Up to 11 eV, the mean ε₂, smoothed by 0.1 eV, has peaks of 3.0 at 5.1 eV, 2.9 at 5.8 eV and 2.6 at 6.9 eV.", "A weaker band lies below the main absorption, and the onset at 1 per μm may be either's."]}, "run_times": {"this_property": ["HSE06 single point with band energies (78 atoms, 12 k-points, bands at 6 k-points, spin-polarised): 1.9 min on 32 vCPUs (AMD EPYC).", "r²SCAN+rVV10 single point with independent-particle optics (78 atoms, 60 k-points, 364 bands, k·p interpolation between the k-points, spin-polarised): 6.3 min on 16 vCPUs (AMD EPYC).", "r²SCAN+rVV10 single point with independent-particle optics (78 atoms, 60 k-points, 1 k-point for the optics, 110 empty bands, spin-polarised): 8.4 min on 16 vCPUs (AMD EPYC).", "Together these used 5.0 vCPU-hours."]}}